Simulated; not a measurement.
{"subject": "a clean grain boundary", "material": "Rh (fcc)", "boundary": "Σ3 (771)/(113)[1-10] asymmetric tilt boundary", "method": "Plane-wave PAW DFT in our DFT code, at 0 K, without vibrations or spin–orbit coupling. The cell is a periodic bicrystal of 67 atoms, with two equivalent boundaries about 13 Å apart. r²SCAN relaxed its atoms (to 0.01 eV/Å, from a shaken start in place of the program's test for saddles) and its third vector, with the other two held at r²SCAN's bulk lattice. The boundary's energy is the bicrystal's excess over the perfect crystal, on the same k-points in the plane. The work of separation is the energy to part one boundary into two faces in the same repeat, so it has no plastic work and no larger reconstruction. The faces are as the cut leaves them, and may keep part of the boundary. r²SCAN relaxed the faces on a coarser mesh, and their energy is on the bicrystal's. The values in PBEsol and RPBE are single points on r²SCAN's structures, scaled evenly to each method's own bulk volume. The bicrystal's mesh has 102 k-points, a Gaussian smearing of 0.15 eV is extrapolated to none, and the smooth cutoff's middle is 450 eV in r²SCAN, 450 eV in PBEsol and 450 eV in RPBE. The search for lower electronic states was on for these energies.", "search": "Potentials only proposed the structures. 2,146 trials, many with annealing, varied the grains' slide and the boundary's number of atoms, in repeats of up to 2 coincidence cells. Most ran on the learned potential NEP89, and the learned potential PET-MAD ranked the best. The first two searches, which were independent, ended on the same energy. r²SCAN relaxed 3 candidates, and this is the lowest that ended soundly, or the simplest within 0.003 J/m² plus 0.7% of it. The cut is the weakest that the potential found among 54 flat and wavy ones, with the two weakest compared in r²SCAN.", "lab_check": "This sort missed its lab check, of clean boundaries in metals. The median of three of our higher-energy boundaries stood for a polycrystal. The energies were measured hot, and ours are at 0 K. Works of separation are unchecked.", "our_tests": "These are of samples from all our crystals. Of 62 boundaries searched again, about three times as long and from other seeds, 4 fell by 3 to 5% in energy and no other by over 1%. In 30, grains 1.7 times as thick changed the energy by 1.3% on average (at most 6.5%), and the excess volume by 0.03 Å (10% of its mean). Relaxing 13 again, with no symmetry and the program's own tolerances and test for saddles, left 12 within 0.5%, while one grain of the other transformed. On six, VASP's r²SCAN was within 3% of our DFT code's in the work of separation, and in the energy within 4%, or 0.003 J/m² for a twin of 0.02.", "geometry": {"disorientation_deg": 60.0, "lower_grain's_directions": {"x": "[1-10]", "y": "[1 1 -14]"}, "r²SCAN_lattice_constants_A": [3.801, 3.801, 3.801], "in_series": ["the misorientation of the (111) twin, on other planes through [1-10], at 29.5° (the plane's inclination to (111))"]}, "boundary_energy_J_m2": {"r²SCAN": 0.816, "PBEsol": 0.884, "RPBE": 0.724}, "work_of_separation_J_m2": {"r²SCAN": 4.51, "PBEsol": 4.92, "RPBE": 3.61}, "agreement": "The methods agree on the sign of the boundary's energy, and span 20% of r²SCAN's value. The methods agree on the sign of the work of separation, and span 29% of r²SCAN's value.", "r²SCAN_form": {"about": "A bond joins atoms within 3.24 Å. An atom is disturbed if its nearest shells, of twelve or more atoms, lie, as a root mean square, over a tenth of the shortest bond from their places in either grain. A hole's radius is the distance from its middle to the nearest nucleus. Counts are for one boundary.", "excess_volume_A3_per_A2": 0.18, "repeat_in_coincidence_cells": 1, "repeat's_area_A2": 35.9, "the_boundary's_plane_is": "no mirror or glide plane", "disturbed_atoms_per_nm2": 27.8, "net_bonds_missing_per_nm2": 11.1, "bonds_cut_in_separation_per_nm2": 52.9, "shortest_distances_A": {"bicrystal": {"Rh–Rh": 2.57}, "bulk": {"Rh–Rh": 2.69}}, "roomiest_hole's_radius_A": {"bicrystal": 2.04, "bulk": 1.9}}, "r²SCAN_sites": {"about": "The 12 most disturbed of the boundary's unlike sites, and then the bulk's.", "columns": ["element", "height_over_the_boundary_A", "in_each_repeat", "bonds", "shortest_bond_A", "mean_bond_A", "voronoi_volume_A3", "bader_charge_e"], "rows": [["Rh", 1.3, 1, 12, 2.62, 2.68, 13.6, -0.03], ["Rh", 0.99, 1, 11, 2.63, 2.74, 15.2, 0.0], ["Rh", 0.14, 1, 12, 2.63, 2.68, 13.6, -0.02], ["Rh", -1.01, 1, 12, 2.64, 2.68, 13.6, -0.02], ["Rh", -2.15, 1, 11, 2.6, 2.65, 13.7, -0.03], ["Rh", 2.45, 1, 11, 2.57, 2.65, 13.9, 0.0], ["Rh", -0.12, 1, 11, 2.57, 2.68, 14.2, 0.0], ["Rh", -1.44, 1, 11, 2.67, 2.75, 15.6, -0.01], ["Rh", -0.03, 1, 10, 2.6, 2.69, 15.3, 0.02], ["Rh", -3.13, 1, 11, 2.62, 2.69, 14.4, -0.02], ["Rh", 1.18, 1, 12, 2.65, 2.7, 13.9, 0.03], ["Rh", 3.4, 1, 12, 2.61, 2.7, 13.8, -0.01], ["Rh", "bulk", null, 12, 2.69, 2.69, 13.7, 0.0]]}, "r²SCAN_other_forms": [{"repeat_in_coincidence_cells": 1, "boundary_energy_J_m2": 0.891, "excess_volume_A3_per_A2": 0.08}], "r²SCAN_structure": {"about": "The relaxed bicrystal, in Cartesian Å. One boundary lies at z = 12.97, and the other at about 0.", "cell": [[2.687, 0.0, 0.0], [-1.344, 13.37, 0.0], [0.0, 5.892, 25.945]], "atoms": ["Rh 1.34 3.33 0.72", "Rh 0.00 12.86 1.03", "Rh 0.00 8.95 1.15", "Rh 0.00 5.31 1.87", "Rh 0.00 1.50 2.20", "Rh 1.34 11.03 2.47", "Rh 1.34 7.34 2.85", "Rh 1.34 3.52 3.36", "Rh 0.00 13.07 3.67", "Rh 0.00 9.32 4.00", "Rh 0.00 5.57 4.47", "Rh 0.00 1.74 4.84", "Rh 1.34 11.34 5.18", "Rh 1.34 7.58 5.56", "Rh 1.34 3.78 6.00", "Rh 0.00 13.37 6.34", "Rh 0.00 9.59 6.69", "Rh 0.00 5.79 7.13", "Rh 0.00 2.03 7.51", "Rh 1.34 11.63 7.85", "Rh 1.34 7.80 8.22", "Rh 1.34 4.05 8.69", "Rh 0.00 13.67 9.02", "Rh 0.00 9.85 9.33", "Rh 0.00 6.03 9.84", "Rh 0.00 2.34 10.22", "Rh 1.34 11.87 10.49", "Rh 1.34 8.06 10.82", "Rh 1.34 4.42 11.53", "Rh 0.00 13.88 11.66", "Rh 0.00 10.04 11.96", "Rh 1.34 15.89 12.85", "Rh 0.00 7.35 12.94", "Rh 1.34 12.02 13.12", "Rh 0.00 4.93 13.97", "Rh 1.34 9.41 14.16", "Rh 0.00 14.00 14.27", "Rh 1.34 6.96 15.21", "Rh 0.00 11.44 15.33", "Rh 1.34 15.96 15.42", "Rh 1.34 4.61 16.37", "Rh 0.00 9.00 16.43", "Rh 1.34 13.47 16.51", "Rh 0.00 6.61 17.56", "Rh 1.34 11.03 17.60", "Rh 0.00 15.51 17.65", "Rh 1.34 17.56 18.70", "Rh 1.34 8.62 18.73", "Rh 0.00 13.05 18.78", "Rh 1.34 6.21 19.85", "Rh 0.00 10.64 19.90", "Rh 1.34 15.08 19.93", "Rh 0.00 17.12 20.98", "Rh 0.00 8.23 21.03", "Rh 1.34 12.65 21.08", "Rh 0.00 5.79 22.12", "Rh 1.34 10.26 22.20", "Rh 0.00 14.65 22.26", "Rh 1.34 16.67 23.21", "Rh 1.34 7.82 23.30", "Rh 0.00 12.30 23.42", "Rh 0.00 18.64 24.36", "Rh 0.00 9.85 24.48", "Rh 1.34 14.33 24.67", "Rh 0.00 7.25 25.52", "Rh 1.34 11.91 25.70", "Rh 1.34 16.74 25.78"]}, "notes_on_the_results": {"doubts": ["In r²SCAN the cleaved cell is spin-polarised."]}, "run_times": ["search for the boundary's low forms, on the learned potential NEP89 (in LAMMPS) and the learned potential PET-MAD, 2 runs: 386 to 777 s each on 16 vCPUs (AMD EPYC).", "r²SCAN relaxation of the bulk, in our DFT code (1 atoms): 15 s on 16 vCPUs (AMD EPYC).", "r²SCAN relaxation of one form of the boundary, with single points of it and of the perfect crystal, in our DFT code, 3 runs (64 to 67 atoms): 196 to 311 s each on 16 vCPUs (AMD EPYC).", "r²SCAN single points of the bicrystal and the perfect crystal, in our DFT code, 2 runs (64 to 67 atoms): 1,999 to 2,430 s each on 16 vCPUs (AMD EPYC).", "search for the weakest cut, on the learned potential PET-MAD (67 atoms): 77 s on 16 vCPUs (AMD EPYC).", "r²SCAN relaxation and single point of the cleaved cell, in our DFT code, 2 runs (67 atoms): 6,221 to 11,385 s each on 16 vCPUs (AMD EPYC).", "PBEsol relaxation of the bulk, in our DFT code (1 atoms): 12 s on 16 vCPUs (AMD EPYC).", "PBEsol single points of the bicrystal and the perfect crystal, in our DFT code (67 atoms): 1,090 s on 16 vCPUs (AMD EPYC).", "PBEsol single point of the cleaved cell, in our DFT code (67 atoms): 697 s on 16 vCPUs (AMD EPYC).", "RPBE relaxation of the bulk, in our DFT code (1 atoms): 13 s on 16 vCPUs (AMD EPYC).", "RPBE single points of the bicrystal and the perfect crystal, in our DFT code (33 atoms): 1,146 s on 16 vCPUs (AMD EPYC).", "RPBE single point of the cleaved cell, in our DFT code (67 atoms): 862 s on 16 vCPUs (AMD EPYC)."]}